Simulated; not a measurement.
{"formula": "Nb4V2Mo3", "space_group": "P-3m1", "property": "Bader charges", "method": {"name": "r²SCAN, with Bader's analysis of the density", "program": "our DFT code", "known_error": "In our tests on over 100 crystals, our DFT code's and VASP's mean charges of an element differed by 0.01 e in the median, and by about 0.3 e at most, in perchlorates, where our DFT code's match a calculation with all the electrons."}, "notes": ["Sites are numbered by element in the order of the structure's list, and are given only where an element's atoms differ by 0.05 e or more.", "A Bader charge is not an oxidation state: in a salt it's usually smaller, and in an alloy it also counts how the atoms share the space.", "Our own script averages the atoms' charges, and gives any maximum of the density on a bond between two like atoms of a non-metal or metalloid to those atoms.", "Electrons between the atoms, as in an electride, count as an atom's unless the density has a maximum there.", "The remaining notes are on the crystal's structure and ground state.", "r²SCAN can give a metal moments that are too large, or that the real one lacks, and can choose the wrong order."], "caution": "The crystal's structure or ground state is in some doubt; see the notes after the results.", "values": {"mean_charges_e": {"Nb": 0.31, "V": 0.4, "Mo": -0.68}, "charges_of_unlike_sites_e": {"Mo1": -0.93, "Mo2": -0.56}, "mean_basin_volumes_Å3": {"Nb": 16.2, "V": 12.5, "Mo": 18.6}}, "structure": {"cell": {"a": 4.51, "c": 8.278}, "sites": [["Nb", "2c", 0, 0, 0.3294], ["Nb", "2d", "1/3", "2/3", 0.1099], ["V", "2d", "1/3", "2/3", 0.7699], ["Mo", "1a", 0, 0, 0], ["Mo", "2d", "1/3", "2/3", 0.448]], "relaxed_in": "r²SCAN", "starting_structure": "a calculated one from the Alexandria database"}, "ground_state": {"method": "r²SCAN", "program": "our DFT code", "energy_above_hull_meV_per_atom": 56, "magnetic_order": "ferromagnetic", "kind_of_order_is_decided_in_this_method": false}, "notes_on_the_results": {"notes": ["The remaining notes are on the crystal's structure and ground state.", "The magnetic order is undecided, since the lowest states are too close to rank with confidence."]}, "run_times": {"this_property": ["Our DFT code, r²SCAN single point with Bader charges (9 atoms, 726 k-points, spin-polarised): 37 s on 16 vCPUs (Intel Xeon)."]}}